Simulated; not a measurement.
{"formula": "CoNi6Pd", "space_group": "P4/mmm", "property": "relaxed structure and formation energy", "method": {"name": "r²SCAN", "program": "dft", "known_error": "On magnetic metals in our tests, it missed measured formation enthalpies by 0.08 eV per atom and volumes by 2% on average. Its competing phases and elements may have used any of our builds. Put on one zero, their energies agreed within 0.13 meV per atom in nine of ten, but about one magnetic run in fifty ended in another state."}, "notes": ["A learned potential took the relaxation's first steps, and DFT finished it. No distortion of lower symmetry was looked for, except any that an order of spins or orbitals brings, so the crystal may be unstable against one.", "The hull is built from a list of measured and predicted phases of these elements, in the same method. Most of those were relaxed by a learned potential and then loosely by DFT, which in a few left the potential's cell as it was.", "In our tests the cohesive energies of 22 transition metals missed by 0.4 eV per atom on average, and a compound carries its elements' errors in proportion.", "The states at the Fermi level are averaged over about 0.1 eV.", "A label such as Ni1 counts that element's sites, in the structure's order.", "The formation energy is relative to ferromagnetic fcc Co (lower in r²SCAN than its usual form), ferromagnetic fcc Ni and fcc Pd (ferromagnetic in r²SCAN, unlike the real metal; the moments lower that metal by about 10 meV per Pd atom).", "Our list of phases has no other structure of this formula, so none was compared.", "r²SCAN puts the magnetic metals Cr, Fe and Co too low in energy beside many of their compounds, so one that has been made can seem unstable, most of all where that element is among its competing phases. In our tests, the formation energies of CoSb, Co₂P, Zr₂Co, HfCo₂, FeGe, FeSi and Cr₃Si lay about 0.1 to 0.2 eV per atom above measured ones, but those of Pt's alloys with Cr or Fe (CrPt₃, FePt, FePt₃ and Fe₃Pt) lay about as far below.", "r²SCAN can give a metal moments that are too large, or that the real one lacks, and can choose the wrong order."], "structure": {"cell": {"a": 3.571, "c": 7.003}, "sites": [["Co", "1a", 0, 0, 0], ["Ni", "1c", 0.5, 0.5, 0], ["Ni", "1d", 0.5, 0.5, 0.5], ["Ni", "4i", 0, 0.5, 0.2369], ["Pd", "1b", 0, 0, 0.5]], "relaxed_in": "r²SCAN", "before_relaxation": {"source": "a calculated one from the Alexandria database", "space_group": "P4/mmm", "cell": {"a": 3.59, "c": 7.157}, "sites": [["Co", "1a", 0, 0, 0], ["Ni", "1c", 0.5, 0.5, 0], ["Ni", "1d", 0.5, 0.5, 0.5], ["Ni", "4i", 0, 0.5, 0.2378], ["Pd", "1b", 0, 0, 0.5]]}}, "values": {"formation_energy_eV_per_atom": 0.018, "energy_above_hull_meV_per_atom": 29, "cohesive_energy_eV_per_atom": 4.57, "band_gap_eV": 0.0, "states_at_fermi_level_per_eV_per_atom": 0.95, "unenhanced_sommerfeld_coefficient_mJ_per_K2_per_mol_of_atoms": 2.23, "density_g_per_cm3": 9.62, "volume_Å3_per_atom": 11.17, "magnetic_order": "ferromagnetic", "kind_of_order_is_decided_in_this_method": true, "net_moment_μB_per_formula_unit": 6.66, "dimensions_of_bonding": 3, "is_polar": false, "nearest_neighbours_Å": {"Co–Ni": 2.44, "Ni–Ni": 2.44, "Ni–Pd": 2.53}, "neighbours": {"Co": "12 Ni (8 at 2.44 and 4 at 2.53 Å) [cuboctahedron]", "Ni1": "8 Ni at 2.44 Å and 4 Co at 2.53 Å [cuboctahedron]", "Ni2": "4 Pd at 2.53 Å and 8 Ni at 2.57 Å [cuboctahedron]", "Ni3": "2 Co at 2.44 Å, 8 Ni (2 at 2.44, 4 at 2.53 and 2 at 2.57 Å) and 2 Pd at 2.57 Å [cuboctahedron]", "Pd": "12 Ni (4 at 2.53 and 8 at 2.57 Å) [cuboctahedron]"}, "shortest_distances_of_other_pairs_Å": {"Co–Pd": 3.5, "Co–Co": 3.57, "Pd–Pd": 3.57}, "lowest_mixture_of_other_formulas": [{"formula": "CoNi8", "space_group": "I4/mmm", "share_of_atoms": 0.75, "formation_energy_eV_per_atom": -0.007, "structure_is_from": "Alexandria"}, {"formula": "NiPd3", "space_group": "P4/mmm", "share_of_atoms": 0.167, "formation_energy_eV_per_atom": -0.023, "structure_is_by_analogy": true}, {"formula": "CoNi", "space_group": "Pmma", "share_of_atoms": 0.083, "formation_energy_eV_per_atom": -0.024, "structure_is_from": "our own calculations"}], "energy_above_that_mixture_meV_per_atom": 29}, "run_times": {"relaxation_and_ground_state": ["The learned potential PET-OMat, first guess at the structure, which DFT may not use (8 atoms): 8 s on 4 vCPUs (Intel Xeon).", "r²SCAN single point, 15 runs: from 10 s (8 atoms, 100 k-points, spin-polarised) to 52 s (16 atoms, 256 k-points, spin-polarised, light settings) on 4 vCPUs (AMD EPYC), summing to 5.3 min.", "r²SCAN single point, 6 runs (16 atoms, spin-polarised): from 17 s (484 k-points) to 65 s (243 k-points, light settings) on 16 vCPUs (AMD EPYC), summing to 3.8 min.", "r²SCAN relaxation, 5 runs (spin-polarised): from 13 s (8 atoms, 432 k-points, 5 steps) to 41 s (16 atoms, 216 k-points, 4 steps) on 16 vCPUs (AMD EPYC), summing to 2.4 min.", "r²SCAN single point, 2 runs (16 atoms, 256 k-points, spin-polarised, light settings): 4.8 to 8.1 min each on 16 vCPUs (AMD EPYC).", "r²SCAN single point with band energies (8 atoms, 968 k-points, bands at 234 k-points, spin-polarised): 19 s on 16 vCPUs (AMD EPYC).", "Together these used 5.5 vCPU-hours."]}}